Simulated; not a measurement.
{"formula": "MnFeRuSi", "space_group": "F-43m", "property": "plasma frequency and Fermi velocity", "method": {"name": "r²SCAN", "program": "The DFT code and BoltzTraP2 26.3.1", "known_error": "In our tests on 28 metals, its plasma frequencies missed the measured ones by 13% in the median and were mostly too high, most of all in the magnets Fe and FeSn, at 1.7 and 2.6 times the measured."}, "notes": ["BoltzTraP2 interpolated the bands from 213 irreducible k-points. The sums over the Fermi surface are at 300 K, without spin–orbit coupling, averaged over magnetic domains. The plasma frequency is Drude's, unscreened. All electrons are taken to have one mean free path λ, which isn't calculated. Correlations that make electrons heavier are left out.", "These are the figures of the magnetic order that is given, and can change much with that order.", "The remaining notes are on the crystal's structure and ground state.", "r²SCAN puts the magnetic metals Cr, Fe and Co too low in energy beside many of their compounds, so one that has been made can seem unstable, most of all where that element is among its competing phases.", "r²SCAN can give a metal moments that are too large, or that the real one lacks, and can choose the wrong order."], "caution": "The crystal's structure or ground state is in some doubt; see the notes after the results.", "values": {"plasma_frequency_eV": 3.01, "rms_fermi_velocity_1e5_m_per_s": 2.63, "resistivity_times_mean_free_path_1e-16_ohm_m2": 16.2}, "structure": {"cell": {"a": 5.764}, "sites": [["Mn", "4a", 0, 0, 0], ["Fe", "4c", 0.25, 0.25, 0.25], ["Ru", "4d", 0.75, 0.75, 0.75], ["Si", "4b", 0.5, 0.5, 0.5]], "relaxed_in": "r²SCAN", "starting_structure": "a calculated one from the Open Quantum Materials Database"}, "ground_state": {"method": "r²SCAN", "program": "dft", "energy_above_hull_meV_per_atom": 66, "magnetic_order": "antiferromagnetic"}, "notes_on_the_results": {"notes": ["On their own k-mesh, these sums have 0.60 states per eV and atom at the Fermi level.", "The remaining notes are on the crystal's structure and ground state.", "In its magnetic order, a distortion strains the crystal by up to 0.9% and shifts atoms by up to 0.03 Å, which is averaged out in the structure that is given."]}, "run_times": {"this_property": ["r²SCAN single point with band energies, 3 runs (8 atoms, 864 k-points, spin-polarised): from 18 s (bands at 98 k-points) to 29 s (bands at 320 k-points) on 16 vCPUs (AMD EPYC), summing to 70 s.", "BoltzTraP2, band interpolation and Boltzmann transport, 2 runs (8 atoms, 12 bands): 6 s (98 irreducible k-points) and 6 s (213 irreducible k-points) on 4 vCPUs (AMD EPYC).", "Together these used 19 vCPU-minutes."]}}